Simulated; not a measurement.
{"formula": "EuSe2", "space_group": "I4/mcm", "property": "relaxed structure and ground state", "method": {"name": "r²SCAN", "program": "dft", "in_general": "The crystal is relaxed with density functional theory in a plane-wave PAW code, using r²SCAN, a meta-GGA functional, with spin. DFT starts from a learned potential's guess (PET-MAD or PET-OMat) where that lies near the starting structure, and from the starting structure too where the guess goes far. A few collinear magnetic orders are tried wherever a moment survives, and the relaxation keeps the starting symmetry unless such an order lowers it. All this is at 0 K, for perfectly ordered crystals, without zero-point energy, spin–orbit coupling, a Hubbard U or long-range dispersion forces.", "caveats": ["r²SCAN can make the volume of a compound of divalent Eu 5% too small. It also binds trivalent Eu too weakly, by about 0.6 eV for each Eu atom beyond its usual error, in our test against measurement.", "The ground state's runs didn't search the filling of the open d or f shell, so a state of lower energy, perhaps with a gap, may have been missed."]}, "notes": ["r²SCAN can make the volume of a compound of divalent Eu 5% too small. It also binds trivalent Eu too weakly, by about 0.6 eV for each Eu atom beyond its usual error, in our test against measurement."], "caution": "Some of these results are doubtful; see the notes after them.", "structure": {"cell": {"a": 6.379, "c": 7.703}, "sites": [["Eu", "4a", 0, 0, 0.25], ["Se", "8h", 0.1359, 0.6359, 0]], "relaxed_in": "r²SCAN", "starting_structure": "a calculated one from the Alexandria database", "before_relaxation": {"space_group": "I4/mcm", "cell": {"a": 6.371, "c": 7.768}, "sites": [["Eu", "4a", 0, 0, 0.25], ["Se", "8h", 0.1379, 0.6379, 0]]}}, "values": {"volume_Å3_per_atom": 26.12, "density_g_per_cm3": 6.57, "formation_energy_eV_per_atom": -1.561, "cohesive_energy_eV_per_atom": 3.97, "band_gap_eV": 0.0, "magnetic_order": "ferromagnetic", "net_spin_moment_μB_per_formula_unit": 7.0, "largest_atomic_spin_moment_μB": 6.81}, "notes_on_the_results": {"notes": ["Relaxed EuSe₂: space group I4/mcm, 6 atoms in the primitive cell, 26.12 Å³ per atom, 6.57 g/cm³", "Neighbours: Eu has 8 Se at 3.14 Å and 2 Eu at 3.85 Å [EuSe₈ square antiprism]. Se has 1 Se at 2.45 Å and 4 Eu at 3.14 Å.", "Formation energy: −1.561 eV per atom, from distorted bcc Eu (space group Cmme, antiferromagnetic in r²SCAN) and trigonal Se (space group P3_121).", "Magnetism: undecided, since the lowest states are too close to rank with confidence. One has opposed spins and no net moment, and the results here are for another, which is ferromagnetic, with a net moment of 7.00 μB per formula unit (μ₀M = 1.041 T). The pairs that Se bridges at over 140° are Eu–Se–Eu at 5.93 Å (142°). The moments within atomic spheres, whose radii are about 0.4 of each atom's shortest bond and so grow with it, are Eu 6.81 μB.", "This is the lowest state found from seven collinear starts. On the structure relaxed from parallel spins, rougher runs with fewer k-points give the states these energies in meV per Eu, by the share of Eu–Eu pairs that are opposed: parallel, 0; none at 3.85 Å, half at 4.51 Å and half at 5.93 Å, +1.3; none at 3.85 Å, all at 4.51 Å and all at 5.93 Å, +1.6; half at 3.85 Å, half at 4.51 Å and half at 5.93 Å, +2.7. With the full k-points, and relaxed only where that promised a gain, the best other state lies 1.1 meV per Eu higher. The list leaves out further states, from +3.6 up.", "Band gap (r²SCAN): none, as the valence and conduction bands overlap, by at least 0.23 eV. The density of states at the Fermi level, averaged over about 0.1 eV, is 0.14 per eV per atom. Its spin polarisation is 85%, in favour of the majority spin. It is on the verge of being a half-metal, and isn't counted as one: the minority spin has a gap of 0.99 eV, with the Fermi level within 0.05 eV of its upper edge. But r²SCAN puts europium's filled 4f states too high, which often closes a gap, and makes what is said of the two spins unreliable. The electrons here nearly fill whole bands, so the real crystal may well be a semiconductor."], "on_the_method": {"caveats": ["The density of states at the Fermi level, averaged over about 0.1 eV, is 0.14 per eV per atom. Its spin polarisation is 85%, in favour of the majority spin. It is on the verge of being a half-metal, and isn't counted as one: the minority spin has a gap of 0.99 eV, with the Fermi level within 0.05 eV of its upper edge. But r²SCAN puts europium's filled 4f states too high, which often closes a gap, and makes what is said of the two spins unreliable."]}}, "run_times": {"this_calculation": ["The learned potential PET-OMat, first guess at the structure, which DFT may not use (6 atoms): 10 s on 4 vCPUs (AMD EPYC).", "r²SCAN single point, 9 runs (spin-polarised): from 7 s (6 atoms, 192 k-points, light settings) to 22 s (12 atoms, 96 k-points, light settings) on 4 vCPUs (AMD EPYC), summing to 2.1 min.", "r²SCAN single point, 3 runs (12 atoms, spin-polarised): from 16 s (108 k-points, light settings) to 27 s (288 k-points) on 16 vCPUs (AMD EPYC), summing to 67 s.", "r²SCAN relaxation (6 atoms, 7×7×7 k-mesh, spin-polarised, 6 steps): 9 s on 16 vCPUs (AMD EPYC).", "r²SCAN single point with band energies, 2 runs (6 atoms, 576 k-points, spin-polarised): 10 s (bands at 145 k-points) and 1.8 min (bands at 425 k-points) on 16 vCPUs.", "r²SCAN single point with band energies, 4 runs (6 atoms, 576 k-points, spin-polarised): from 15 s (bands at 17 k-points) to 18 s (bands at 15 k-points) on 4 vCPUs (AMD EPYC), summing to 67 s.", "Together these used 65 vCPU-minutes."]}}